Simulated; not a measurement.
{"formula": "Sr4V2O4(Se2O5)(SeO3)4", "space_group": "Fdd2", "property": "the gap in a hybrid that is tuned to an exact condition in this crystal", "method": {"name": "an optimally tuned hybrid, starting from the crystal as relaxed in r²SCAN", "program": "Our DFT code; Quantum ESPRESSO 7.5 and the patched development version 8.0dev_s227 for the tuning; Wannier90 4.0.3", "run_in": "an optimally tuned hybrid with spin–orbit coupling", "in_general": "It is a PBE-based variant of Wing et al.'s hybrid (arXiv:2012.03278). Exact exchange has a share 1/ε∞ at long range. At short range it is tuned until removing an electron from a valence Wannier function costs its level's depth. Elements beyond Ni bring spin–orbit coupling. On 16 simple solids' measured cells, ours missed measured gaps by 0.13 eV on average, 0.4 at worst, allowing for omitted zero-point motion. Quantum ESPRESSO gives the energies, Wannier90 the function, pydefect the images' term and our DFT code the bands. Our own scripts find the share and the function's level and spread, and take spin–orbit coupling and off-mesh edges from a simpler hybrid.", "caveats": ["With r²SCAN's permittivity in place of a hybrid's, this version's gaps lay 0.1 eV under the published method's on average in 16 solids, and 0.3 eV under at most."]}, "notes": ["The crystal as relaxed in r²SCAN was calculated, with no atom moved, in a hybrid based on PBE whose share of exact exchange changes smoothly with the distance between electrons, from one value to another, and is half-way at 1.3 Å. That distance, set by a range parameter of 0.2 per bohr, is held fixed. Quantum ESPRESSO and Wannier90 tuned the share, and our DFT code gave the bands.", "The share at short range was tuned on a Wannier function of the topmost isolated valence bands (63 per formula unit), the one whose mean level was highest in a first trial. Its centre is at O, and its spread is 0.98 Å²."], "structure": {"cell": {"a": 12.15, "b": 25.342, "c": 12.896}, "sites": [["Sr", "16b", 0.1076, 0.2142, 0], ["Sr", "16b", 0.1209, 0.3775, 0.9769], ["V", "16b", 0.1072, 0.1303, 0.2554], ["Se", "16b", 0.0992, 0.0617, 0.9579], ["Se", "16b", 0.1082, 0.4497, 0.7235], ["Se", "16b", 0.1233, 0.0235, 0.507], ["O", "8a", 0, 0, 0.44], ["O", "16b", 0.0156, 0.4236, 0.5312], ["O", "16b", 0.0339, 0.4056, 0.7978], ["O", "16b", 0.0388, 0.2131, 0.5551], ["O", "16b", 0.0474, 0.0524, 0.8367], ["O", "16b", 0.0585, 0.165, 0.1596], ["O", "16b", 0.0696, 0.0504, 0.6146], ["O", "16b", 0.0703, 0.1546, 0.3978], ["O", "16b", 0.0768, 0.2166, 0.802], ["O", "16b", 0.0808, 0.3279, 0.46], ["O", "16b", 0.0871, 0.3706, 0.1891]], "relaxed_in": "r²SCAN", "starting_structure": "a measured one from the Crystallography Open Database"}, "values": {"band_gap_by_the_optimally_tuned_hybrid_in_eV": 5.25, "excess_of_the_least_direct_gap_over_the_band_gap_by_the_optimally_tuned_hybrid_in_eV": 0, "tuned_share_of_exact_exchange_at_short_range_in_%": 28, "spread_of_the_Wannier_function_that_it's_tuned_on_in_Å²": 0.98}, "notes_on_the_results": {"notes": ["At long range the share is 29.6%, the inverse of the electronic permittivity, which by perturbation theory in r²SCAN is 3.38, the mean of the principal values 3.26, 3.33 and 3.56.", "In exact theory, taking an electron out of the highest filled level costs just that level's depth. A solid's bands are too spread out to show whether a hybrid obeys this, so it is asked of the function. In a cell of 66 atoms, with 0.57 eV added for the hole's periodic images, taking the electron out cost within 0.01 eV of the depth at a share of 28%, and 0.18 eV less than the depth at a share of 32%. A straight line through those gives the tuned share, 28.0%. An error of a tenth in the images' term would move that by 1.3 points.", "Band gap in the tuned hybrid, with spin–orbit coupling: 5.25 eV, direct, at Γ. Without the coupling the band gap is 5.26 eV."]}, "run_times": {"this_calculation": ["Our DFT code, r²SCAN DFPT permittivity and Born charges with their ground state (66 atoms, 9 k-points, further k-points of its own for the field's response): 66 s on 16 vCPUs (AMD EPYC).", "pydefect, image-charge correction: 2 s on 4 vCPUs (AMD EPYC).", "Our DFT code, PBE-based global hybrid single point with band energies (66 atoms, 9 k-points, bands at 4 k-points): 7.6 min on 32 vCPUs (AMD EPYC).", "Our DFT code, range-separated hybrid single point (66 atoms, 9 k-points): 5.0 min on 32 vCPUs (AMD EPYC).", "Our DFT code, r²SCAN+SOC single point with band energies (66 atoms, 9 k-points, with a search for the band edges over many further k-points): 94 s on 16 vCPUs (AMD EPYC).", "Our DFT code, PBE-based global hybrid+SOC single point with band energies (66 atoms, 9 k-points, bands at 2 k-points): 7.3 h on 8 vCPUs (AMD EPYC)."]}}